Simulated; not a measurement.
{"formula": "TlNiAlF6", "space_group": "P312", "property": "band gap", "method": {"name": "HSE06, without phonons or spin–orbit coupling, but for the values that name the coupling", "program": "dft", "known_error": "In our tests on 44 magnetic insulators of 3d metals, HSE06 missed the measured gap, mostly an edge of absorption, by 0.7 eV on average, and was usually too wide."}, "notes": ["The least direct gap is taken within one spin.", "HSE06's band edges were sought on its k-mesh, at points where the ground state's bands lie at or near their edges, and where its own levels pointed to a narrower gap. So a place that symmetry doesn't fix is usually taken from those bands, and is only rough.", "Excitations within a partly filled d shell can absorb light far below this gap.", "That is with the moments along c, and is only an estimate, since a magnet's band edges may be other states in the two methods.", "Coordinates of k are in the reciprocal axes of the conventional cell.", "The remaining notes are on the crystal's structure and ground state.", "r²SCAN+U can choose the wrong magnetic order, or give one to a crystal that really has none."], "caution": "The crystal's structure or ground state is in some doubt; see the notes after the results.", "values": {"band_gap_eV": 5.81, "gap_type": "between opposite spins", "valence_top_at": "near k = (0.67, −0.33, 0.21)", "conduction_bottom_at": "near k = (0.65, −0.31, 0.33)", "least_direct_gap_eV": 6.01, "least_direct_gap_at": "near k = (0.66, −0.31, 0.13)", "band_gap_with_spin_orbit_eV": 5.77, "sizes_of_the_largest_moments_within_atomic_spheres_μB": {"Ni": 1.76}}, "structure": {"cell": {"a": 5.124, "c": 6.088}, "sites": [["Tl", "1a", 0, 0, 0], ["Ni", "1d", "1/3", "2/3", 0.5], ["Al", "1f", "2/3", "1/3", 0.5], ["F", "6l", 0.3892, 0.0283, 0.6693]], "relaxed_in": "r²SCAN+U (U = 2.4 eV on Ni)", "starting_structure": "a calculated one from the Alexandria database"}, "ground_state": {"method": "r²SCAN+U", "program": "dft", "energy_above_hull_meV_per_atom": 37, "band_gap_eV": 4.78, "band_gap_with_spin_orbit_eV": 4.74, "magnetic_order": "ferromagnetic", "kind_of_order_is_decided_in_this_method": false}, "notes_on_the_results": {"notes": ["The valence top is in the majority spin, and the conduction bottom in the other.", "At their nearest, the two edges' k-points lie 0.14 Å⁻¹ apart.", "The gap with spin–orbit coupling is HSE06's, less the 0.04 eV that the coupling takes from the gap in r²SCAN+U on this structure.", "The remaining notes are on the crystal's structure and ground state.", "The crystal lies 37 meV per atom above another structure of this formula, one built by analogy with a form of CsNiAlF₆, in space group Imma.", "The magnetic order is undecided, since the lowest states are too close to rank with confidence.", "The gap depends on the order: in r²SCAN+U and on the same k-points, another state, with opposed spins and no net moment, has a gap that is 0.16 eV wider."]}, "run_times": {"this_property": ["HSE06 single point with band energies (9 atoms, 48 k-points, bands at 5 k-points, spin-polarised): 56 s on 16 vCPUs (Intel Xeon)."]}}